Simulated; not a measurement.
{"property": "capture of carriers at a defect's level", "host": "bulk hexagonal BN", "formula": "BN", "space_group": "P6_3/mmc", "defect": "a vacancy of N", "symbol": "v_N", "level": "(+1/0)", "series": ["Capture at the levels of v_N in bulk hexagonal BN", "Capture at the (+1/0) level of v_N in bulk hexagonal BN, alone and with a neighbouring defect", "Capture at the (+1/0) level of defects on a site of N in bulk hexagonal BN", "Capture at the (+1/0) level of a vacancy on an anion's site, in several hosts"], "method": "Every value is calculated by DFT, and not measured, in our plane-wave PAW DFT code. Each is under its method's name: the screened hybrid HSE06; DD-r²SCAN, which is r²SCAN with a share of 1/ε∞ = 0.262 of unscreened exact exchange; the middle-range hybrid HISS; or plain r²SCAN, whose gap is too narrow. The cell has 168 sites, on the measured lattice (Wyckoff, Crystal Structures, volume 1, 1963), with one mean-value k-point and smooth cutoffs centred on 480 eV (HSE06 and HISS) and 510 eV (DD-r²SCAN and r²SCAN). Each charge's start came from a search of many sites, shapes and spins in r²SCAN and HSE06, on an earlier build. HSE06 relaxed those starts. To find two states that a downhill path joins, one charge's structure is then given the other charge and relaxed. Each method relaxed both states at those spins, and followed each along the line through the minima, with closed shells kept unpolarised. Lower electronic states were searched for at both minima's structures, and not at the other points. The points take a looser SCF tolerance than the default, which moved a test's energy by under 0.2 meV. Where the carrier leaves its orbital on the defect, the difference of the two curves is extended as a straight line. Levels have Kumagai and Oba's correction (Phys. Rev. B 89, 195205), and count from that method's own band edges. The ions beyond the cell are added, as a second vibration that a point charge displaces, to the relaxation energies, Huang–Rhys factors, light, barriers and cross-sections. Cross-sections follow Alkauskas, Yan and Van de Walle (Phys. Rev. B 90, 075202), on each method's anharmonic curves. All take HSE06's electron–phonon coupling with the bands within 26 meV of the edge, uncorrected for the cell's charge, and a point charge's Sommerfeld factor at HSE06's harmonic mean mass. That analysis is by our own code. There is no spin–orbit coupling, dispersion term, vibrational entropy or narrowing of the gap by vibrations.", "lab_check": {"result": "This kind missed most of the marks that were set before it was compared with measurements. Only its levels passed. The figures are HSE06's, mostly for Si, Ge and GaN, and no gate oxide or silicon nitride was checked.", "levels": "Passed in HSE06 and DD-r²SCAN, and missed in the other two. 55 of 57 were found, and missed by 0.13 eV on average (10% of the gap), and by up to 0.67. DD-r²SCAN's missed by 0.13, HISS's by 0.18 and r²SCAN's by 0.28. Differences within a host missed by 0.14 eV, which is 90% of their mean size, though those over 0.2 eV had the right sign in 93% of pairs. The only three in oxides (Ga₂O₃ and ZnO) were all about 0.4 eV too shallow (34 to 71% of their depth). HSE06's gaps of GaN and AlN are 8% too narrow, and the other hybrids' 5 to 16% too wide. Oxides' gaps may be further off.", "relaxation_energies": "Missed. 20 were too large by 0.17 eV on average (53% of the measured mean), as an offset and not a factor, and the other hybrids' were larger still. In GaN about 0.07 eV of that comes from how the measured ones are defined. Changes within a host were good to 28%, and those over 0.1 eV had the right sign in 96% of pairs. Ten phonon energies were 37% too low, largely as they leave out the ions beyond the cell.", "light": "Missed. All 16 energies were too low, by 0.45 eV on average (17%; DD-r²SCAN's missed by 12% and HISS's by 11%) and by up to 1.3 in ZnO, though changes over 0.2 eV within a host all had the right sign. Ten widths in GaN were within 11% on average, but their order was unreliable.", "cross_sections": "Missed badly. 30 of 44 got a value. The 16 that release under three times their relaxation energy were off by a median factor of 10, and by up to 10⁵. The other 14 were off by a median factor of about 6,000, and by up to 10¹⁰ or more, nearly all too low, as were all 7 at attractive centres.", "barriers": "Missed. The cross-sections' own had a value for only 11, which missed by 0.02 eV on average, or as much as their size. Of the 16 classical barriers on the curves, 8 were under 0.1 eV, and the rest were 0.12 to 2.3 eV. So a high barrier or a small cross-section here doesn't show that the real capture is slow."}, "known_error": "A random sample, of 69 levels of 25 defects, was repeated in HSE06 in a cell about twice as large, at one k-point. In gaps over 2 eV the levels moved by 0.3% of the gap on average, the relaxation energies by 1.5% of their mean and the barriers by 5% of theirs. In narrower gaps those were 1.3%, 7% and 27%, the last mostly in a few cases. Cross-sections typically moved under twofold, but at worst by over 10⁵ (in Ge). By the later, fuller set of those repeats, about one in nine distances between the minima, and one in seven Huang–Rhys factors, moved by 10% or more. Searching 26 crossings in all coordinates changed their barriers by about 20% of their mean, and lowered 5 by over 0.1 eV. In a small cell, VASP's HSE06 repeated 172 sums of the two relaxation energies to 0.3% of their mean in the wider gaps, and to 0.5% in the narrower. In one more it ended in another electronic state, and was 55% higher. A barrier that rests on an extended curve is rough. Searching 61 defects again, with three times the random moves, found a lower state at 7 of their 183 stable charges (4%).", "definitions": "Q is the mass-weighted distance along the straight line from the higher charge's minimum (x = 0) to the lower's (x = 1). A charge's relaxation energy is its energy at the other's structure above its own minimum. Its phonon energy is from the cell's curvature along Q about that minimum, and its Huang–Rhys factor counts the phonons in its relaxation. A barrier on the curves is the least classical energy at which the two states meet, with the carrier at its band's edge. Tunnelling or a crossing off the line can make a real activation energy far lower, and a repulsive centre's field adds to it. Marcus's is (released − λ)²/4λ, for the mean relaxation energy λ, where the two are within twofold. A capture is inverted if it releases more than the final charge's relaxation energy. Light's energies are vertical ones, between the level and that band's edge. They're given where they lie in the gap and both charges keep the carrier on the defect, and don't show that it glows. A width is at half height, for a Gaussian. It takes one vibration along the line for all those in the cell, and so is narrower than they would give wherever soft and stiff ones both take part. A cross-section is for direct capture by many phonons alone, into one final structure, and is the coefficient over √(3kT/m), with the density-of-states mass. It leaves out capture through excited or hydrogen-like states, other vibrations, Auger capture and light, so a real one can be far larger. The carrier is taken to be in its band, though many oxides trap holes by themselves. A host's atom between the sites, with an empty site beside it, has sometimes just swung aside by about 1 Å, with its bonds whole. A small v is a vacancy.", "band_gap_eV": {"HSE06": 5.54, "DD-r²SCAN": 6.74, "HISS": 6.26, "r²SCAN": 4.79}, "level_above_valence_band_eV": {"HSE06": 3.36, "DD-r²SCAN": 3.96, "HISS": 3.89, "r²SCAN": 2.74}, "distance_between_the_minima_u½Å": {"HSE06": 1.72, "DD-r²SCAN": 1.93, "HISS": 2.0, "r²SCAN": 1.81}, "longest_move_of_an_atom_Å": {"HSE06": 0.26, "DD-r²SCAN": 0.32, "HISS": 0.33, "r²SCAN": 0.27}, "part_of_each_relaxation_energy_from_ions_beyond_the_cell_eV": 0.12, "states": [{"charge": 1, "net_spin_μB": 0, "structure_in_HSE06": "A 3-fold site of N is empty.", "relaxation_energy_eV": {"HSE06": 0.89, "DD-r²SCAN": 1.08, "HISS": 1.13, "r²SCAN": 0.88}, "phonon_energy_meV": {"HSE06": 47, "DD-r²SCAN": 47, "HISS": 47, "r²SCAN": 44}, "Huang_Rhys_factor": {"HSE06": 17.0, "DD-r²SCAN": 21.0, "HISS": 22.0, "r²SCAN": 18.0}}, {"charge": 0, "net_spin_μB": 1, "structure_in_HSE06": "A 3-fold site of N is empty.", "relaxation_energy_eV": {"HSE06": 0.56, "DD-r²SCAN": 0.69, "HISS": 0.69, "r²SCAN": 0.56}, "phonon_energy_meV": {"HSE06": 42, "DD-r²SCAN": 44, "HISS": 44, "r²SCAN": 40}, "Huang_Rhys_factor": {"HSE06": 11.0, "DD-r²SCAN": 13.0, "HISS": 14.0, "r²SCAN": 12.0}}], "electron_capture": {"reaction": "v_N(+1) + e⁻ → v_N(0)", "centre": "attractive", "energy_released_eV": {"HSE06": 2.19, "DD-r²SCAN": 2.78, "HISS": 2.37, "r²SCAN": 2.04}, "barrier_on_the_curves_eV": {"HSE06": "not found, as the level stops moving", "DD-r²SCAN": "not found, as the level stops moving", "HISS": "not found, as the level stops moving", "r²SCAN": "not found, as the level stops moving"}, "Marcus's_barrier_eV": {"HSE06": 0.74, "DD-r²SCAN": 1.02, "HISS": 0.59, "r²SCAN": 0.61}, "emitted_light_eV": {"HSE06": 1.63, "DD-r²SCAN": 2.09, "HISS": 1.68, "r²SCAN": 1.48}, "its_width_at_0_K_eV": {"HSE06": 0.4, "DD-r²SCAN": 0.39, "HISS": 0.39, "r²SCAN": 0.4}, "absorbed_light_that_frees_the_carrier_eV": {"HSE06": 3.08, "DD-r²SCAN": 3.86, "HISS": 3.5, "r²SCAN": 2.92}, "no_cross_section": "The curves give none."}, "hole_capture": {"reaction": "v_N(0) + h⁺ → v_N(+1)", "centre": "neutral", "energy_released_eV": {"HSE06": 3.36, "DD-r²SCAN": 3.96, "HISS": 3.89, "r²SCAN": 2.74}, "barrier_on_the_curves_eV": {"DD-r²SCAN": "over 2.5", "HISS": "over 2.5"}, "Marcus's_barrier_eV": {"HSE06": 2.4, "DD-r²SCAN": "over 2.5", "HISS": 2.45, "r²SCAN": 1.43}, "emitted_light_eV": {"HSE06": 2.47, "DD-r²SCAN": 2.88, "HISS": 2.76, "r²SCAN": 1.87}, "its_width_at_0_K_eV": {"HSE06": 0.58, "DD-r²SCAN": 0.61, "HISS": 0.62, "r²SCAN": 0.56}, "absorbed_light_that_frees_the_carrier_eV": {"HSE06": 3.91, "DD-r²SCAN": 4.64, "HISS": 4.58, "r²SCAN": 3.3}, "doubts_on_the_cross_section": "In HSE06 the capture releases over three times its relaxation energy, where one vibration gives far too little, and other routes usually take over.", "direct_multiphonon_cross_section_at_300_K_cm²": {"HSE06": "under 1e-24", "DD-r²SCAN": "under 1e-24", "HISS": "under 1e-24", "r²SCAN": 7.8e-22}, "in_HSE06": {"coupling_eV_per_u½Å": 0.012, "coupling_taken_at": "v_N(+1)", "Sommerfeld_factor_at_300_K": 1.0}}, "agreement_between_methods": {"the_level_lies": {"in the gap's upper half": "HSE06, DD-r²SCAN, HISS and r²SCAN"}, "the_electron's_capture_is": {"inverted": "HSE06, DD-r²SCAN, HISS and r²SCAN"}, "the_hole's_capture_is": {"inverted": "HSE06, DD-r²SCAN, HISS and r²SCAN"}, "range_of_λ_among_the_hybrids_as_percent_of_its_mean": 22}, "atoms_in_HSE06": {"orbital_that_takes_the_carrier": "By Löwdin's projections at x = 0.5 and one k-point, which can make like atoms differ, it has 25% on B1 (mostly p), 20% on B3 (mostly p) and 20% on B2 (mostly p), and 3% on the half of the atoms that is furthest from the defect.", "bonds_and_near_distances_that_change_most_Å_from_+1_to_0": ["B2–B3 2.498 → 2.208", "B1–B3 2.501 → 2.421", "B1–B2 2.501 → 2.422", "B3–N4 1.414 → 1.478", "B2–N3 1.414 → 1.478", "B3–N6 1.415 → 1.455", "B2–N5 1.415 → 1.455", "B1–N1 1.414 → 1.440", "B1–N2 1.414 → 1.440"], "shortest_distances_between_a_vacancy's_neighbours_Å": ["B–B 2.50 → 2.21 (2.50 in the perfect crystal)", "B–B 2.50 → 2.42 (2.50 in the perfect crystal)", "B–B 2.50 → 2.42 (2.50 in the perfect crystal)"], "columns": "atom | place at x = 0, in Å from the defect's middle | move to x = 1, in Å | moments at x = 0 and 1, in μB | Bader charges likewise", "nearest_atoms": ["B1 | 0.00 -1.43 0.00 | 0.00 0.03 0.26 | 0.00 0.30 | 1.77 1.60", "B2 | -1.25 0.74 0.00 | 0.15 -0.01 -0.11 | 0.00 0.16 | 1.77 1.54", "B3 | 1.25 0.74 0.00 | -0.14 -0.01 -0.11 | 0.00 0.16 | 1.77 1.53", "N1 | -1.23 -2.12 0.00 | 0.00 0.00 0.09 | 0.00 0.03 | -2.29 -2.30", "N2 | 1.24 -2.12 0.00 | 0.00 0.00 0.09 | 0.00 0.03 | -2.29 -2.30", "N3 | -2.46 0.01 0.00 | 0.06 0.01 -0.09 | 0.00 0.01 | -2.29 -2.28", "N4 | 2.47 0.01 0.00 | -0.06 0.01 -0.10 | 0.00 0.01 | -2.29 -2.28", "N5 | -1.23 2.15 0.00 | 0.01 0.02 0.02 | 0.00 0.02 | -2.29 -2.29", "N6 | 1.23 2.15 0.00 | -0.01 0.02 0.02 | 0.00 0.02 | -2.29 -2.29"]}, "curves_in_HSE06": {"columns": "x | Q in u½Å | the cell's energy in eV above its own minimum, of v_N(+1) | of v_N(0). Brackets mark a point that the curve leaves out, as one charge's electrons are changing their state there or before it, and a dash one that wasn't obtained.", "points": ["-1.85 | -3.20 | 2.595 | (3.414)", "-1.35 | -2.34 | 1.396 | (2.174)", "-0.88 | -1.52 | 0.597 | 1.326", "-0.43 | -0.73 | 0.140 | 0.774", "0.00 | 0.00 | 0.000 | 0.439", "0.25 | 0.43 | 0.048 | 0.279", "0.50 | 0.86 | 0.194 | 0.138", "0.75 | 1.29 | 0.434 | 0.038", "1.00 | 1.72 | 0.770 | 0.000", "1.49 | 2.57 | 1.698 | 0.170", "1.91 | 3.30 | 2.760 | 0.619", "2.35 | 4.05 | 4.102 | 1.419", "2.79 | 4.80 | 5.734 | 2.630"]}, "host_crystal": {"primitive_cell_Å": ["2.5040 0.0000 0.0000", "-1.2520 2.1685 0.0000", "0.0000 0.0000 6.6610"], "supercell_matrix": [[-2, 3, -1], [-2, 3, 1], [5, 3, -1]], "nearest_image_Å": 12.8, "means_over_directions_in_r²SCAN": {"optical_permittivity": 3.82, "static_permittivity": 5.16, "mean_longitudinal_optical_phonon_meV": 189}, "masses_of_one_band_and_valley_in_HSE06": {"electron": {"density_of_states": 1.2, "harmonic_mean": 0.63}, "hole": {"density_of_states": 2.4, "harmonic_mean": 1.3}}}, "notes_on_the_results": {"notes_with_values_in_HSE06_unless_they_name_another_method": ["In HSE06, DD-r²SCAN, HISS and r²SCAN the level stops moving along the line before it reaches the conduction band. An excited state, which an extended curve may follow, or other motions could still take it there, so this doesn't show that electrons are captured slowly."]}, "run_times": ["HSE06 relaxation and search for lower electronic states in our DFT code, 3 runs (167 atoms): 14 to 18 s each on one H100.", "HSE06 in our DFT code: both charges' relaxations, the points of both curves, and the searches for lower electronic states (167 atoms): 98 s on one H100.", "HSE06 relaxation of the perfect supercell, and band edges in the primitive cell, in our DFT code (168 atoms): 11 s on one H200.", "HSE06 electron–phonon couplings with the band edges in our DFT code (167 atoms): 143 s on one H100.", "DD-r²SCAN in our DFT code: both charges' relaxations, the points of both curves, and the searches for lower electronic states (167 atoms): 127 s on one H100.", "DD-r²SCAN relaxation of the perfect supercell, and band edges in the primitive cell, in our DFT code (168 atoms): 18 s on one H200.", "HISS in our DFT code: both charges' relaxations, the points of both curves, and the searches for lower electronic states (167 atoms): 133 s on one H100.", "HISS relaxation of the perfect supercell, and band edges in the primitive cell, in our DFT code (168 atoms): 29 s on one H100.", "r²SCAN in our DFT code: both charges' relaxations, the points of both curves, and the searches for lower electronic states (167 atoms): 349 s on 32 vCPUs (AMD EPYC 9755).", "r²SCAN relaxation of the perfect supercell, and band edges in the primitive cell, in our DFT code (168 atoms): 11 s on 32 vCPUs (AMD EPYC)."]}